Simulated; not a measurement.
{"formula": "Ca3Sn2O7", "space_group": "Cmc2_1", "property": "refractive index and optical absorption", "method": {"name": "r²SCAN by independent particles, moved to HSE06's gap, without excitons, local fields, phonons or spin–orbit coupling", "program": "dft", "known_error": "In our tests on 54 crystals with direct gaps over 1.2 eV, it missed the refractive index measured below the gap by 3% on average, while Abbe numbers were about a quarter too high, and absorption near the edge was often only half the measured."}, "notes": ["The remaining notes are on the crystal's structure and ground state.", "The gap in r²SCAN is typically 20 to 30% too narrow, by our tests."], "caution": "The crystal's structure or ground state is in some doubt; see the notes after the results.", "values": {"refractive_index_at_long_wavelengths": 1.88, "electronic_permittivity": 3.52, "refractive_index_at_589_nm": 1.91, "birefringence_at_long_wavelengths": 0.006, "birefringence_at_589_nm": 0.007, "abbe_number": 38, "onset_of_direct_absorption_at_1_per_μm_eV": 4.65, "onset_above_band_gap_eV": 0.2, "onset_of_direct_absorption_at_10_per_μm_eV": 5.15, "direct_absorption_at_589_nm_per_μm": 0, "efficiency_of_an_ideal_solar_cell_0.5_μm_thick_by_direct_absorption_percent": 0.0}, "structure": {"cell": {"a": 19.661, "b": 5.561, "c": 5.72}, "sites": [["Ca", "4a", 0, 0.2362, 0], ["Ca", "8b", 0.1916, 0.2416, 0.1119], ["Sn", "8b", 0.1003, 0.2512, 0.555], ["O", "4a", 0, 0.3542, 0.5934], ["O", "8b", 0.0783, 0.0521, 0.255], ["O", "8b", 0.1212, 0.4483, 0.8524], ["O", "8b", 0.2003, 0.16, 0.5185]], "relaxed_in": "r²SCAN", "starting_structure": "a calculated one from the Materials Project"}, "ground_state": {"method": "r²SCAN", "program": "dft", "energy_above_hull_meV_per_atom": 25, "magnetic_order": "none"}, "notes_on_the_results": {"notes": ["Every transition is moved up by 0.97 eV, which makes the least direct gap 4.49 eV, as in HSE06. The band gap in HSE06 is 4.45 eV, and without phonons nothing is absorbed between the two.", "The transition across r²SCAN's least direct gap, at Γ, is weak: its Kane energy 2|p|²/m is 0.11 eV, as a mean over polarisations (0.34 along a, 0.00 along b and 0.00 along c). The first transition at that point whose mean Kane energy is 1 eV or more lies 0.15 eV higher.", "Some polarisation reaches 1 per μm at 4.63 eV, and at 4.78 eV all of them do, a spread of 0.16 eV. By axis, it is first reached at 4.78 eV along a, 4.63 eV along b and 4.65 eV along c.", "Up to 11 eV, the mean ε₂, smoothed, has a peak of 5.3 at 9.0 eV.", "The onsets share the error of HSE06's gap. In our tests on crystals other than halides to which it gave 4 to 6 eV, HSE06 missed 14 measured band gaps by 0.4 eV on average, nearly always too narrow, and 28 edges of absorption by as much, either way.", "The remaining notes are on the crystal's structure and ground state.", "Learned potentials relaxed some other structures of this formula and put them higher, and DFT didn't calculate them, so one may still be lower."]}, "run_times": {"this_property": ["HSE06 single point with band energies (24 atoms, 36 k-points, bands at 3 k-points): 45 s on 16 vCPUs (AMD EPYC).", "r²SCAN single point with independent-particle optics, 2 runs (24 atoms, 75 k-points): 31 s (1 k-point for the optics, 71 empty bands) and 13 min (99 empty bands) on 4 vCPUs (AMD EPYC).", "Together these used 65 vCPU-minutes."]}}